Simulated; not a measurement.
{"material": "amorphous Hf₅₉La₄₁ oxide", "nominal_atomic_percent": {"Hf": 21.11, "La": 14.67, "O": 64.22}, "how_its_cells_were_made": "The learned potential PET-MAD-S 1.6 cooled 6 melts of about 100 atoms (starting temperature 4400 to 4500 K) at 97 to 300 K/ps, with its pressure corrected to DFT's, to 45% of their starting temperature, and then to 300 K in a few ps. VASP, in r²SCAN+rVV10 without spin, then relaxed each glass's atoms and volume at 0 K. Springs kept the hot anions from pairing. So fast a quench leaves more disorder than a real glass has, and the composition may really crystallise or unmix.", "cell": "Number 2 of 6. One cell's values scatter about the glass's.", "atoms_in_the_cell": {"Hf": 21, "La": 14, "O": 63}, "structure": {"method": "A learned potential's quench, last relaxed in r²SCAN+rVV10 by our DFT code.", "cubic_cell_side_angstrom": 11.113, "positions_angstrom": {"Hf": [[5.63, 1.17, 3.84], [9.85, 8.94, 3.43], [0.99, 5.6, 0.49], [10.33, 3.89, 6.61], [6.7, 3.01, 6.35], [4.04, 6.27, 3.15], [6.37, 4.17, 2.74], [8.71, 6.59, 8.56], [9.39, 0.75, 4.61], [5.5, 0.8, 8.32], [9.85, 3.67, 10.29], [2.12, 0.17, 8.06], [3.2, 7.96, 6.0], [1.72, 8.28, 2.32], [7.6, 6.82, 1.33], [1.2, 5.88, 4.66], [5.39, 6.41, 7.61], [4.78, 9.35, 2.24], [2.75, 2.95, 2.64], [1.29, 6.05, 8.2], [4.24, 0.41, 11.08]], "La": [[10.86, 9.01, 6.73], [2.16, 10.99, 4.43], [8.24, 6.11, 4.84], [7.86, 0.64, 1.21], [3.34, 7.84, 10.15], [10.48, 3.53, 2.9], [3.12, 3.08, 6.13], [10.56, 8.87, 10.4], [0.78, 0.5, 1.05], [6.83, 9.18, 10.01], [2.33, 3.0, 10.18], [6.44, 3.69, 10.05], [9.12, 0.7, 8.57], [7.1, 9.62, 5.8]], "O": [[1.26, 7.61, 0.46], [9.06, 8.28, 5.24], [2.56, 5.57, 10.15], [5.28, 0.17, 1.85], [3.74, 1.75, 4.02], [3.79, 7.56, 1.6], [4.23, 4.42, 2.45], [0.21, 10.67, 8.48], [7.35, 1.33, 5.02], [8.33, 4.86, 9.47], [3.21, 1.84, 1.02], [1.23, 1.59, 2.94], [5.76, 3.52, 4.62], [1.23, 4.5, 6.79], [1.0, 7.88, 8.9], [9.18, 8.56, 8.48], [4.0, 10.61, 8.61], [10.08, 2.9, 8.32], [7.11, 2.15, 8.17], [11.06, 9.41, 1.79], [10.9, 10.46, 4.51], [8.95, 7.29, 2.66], [2.58, 2.15, 8.21], [2.71, 10.06, 2.04], [10.22, 4.93, 0.85], [1.84, 6.18, 2.65], [4.56, 9.51, 0.07], [0.04, 2.23, 10.84], [6.47, 2.26, 2.31], [10.26, 2.44, 5.24], [5.62, 7.08, 9.42], [8.49, 7.36, 10.71], [5.1, 1.54, 6.48], [5.37, 10.28, 4.15], [6.25, 0.29, 10.37], [9.0, 10.54, 10.66], [6.55, 8.51, 1.43], [9.12, 10.89, 6.43], [8.36, 10.32, 3.48], [0.29, 4.98, 9.71], [3.36, 8.37, 3.94], [2.28, 9.64, 6.57], [8.32, 4.18, 6.3], [7.35, 6.74, 7.15], [6.61, 5.1, 0.88], [5.18, 8.0, 6.34], [0.52, 7.88, 3.94], [10.45, 5.19, 4.79], [6.82, 10.43, 7.96], [5.49, 4.39, 7.44], [1.57, 3.92, 1.3], [3.34, 6.73, 7.8], [8.26, 4.52, 3.13], [8.29, 2.5, 10.85], [1.29, 7.11, 6.3], [6.07, 6.32, 3.33], [3.34, 6.0, 5.04], [4.65, 2.09, 9.83], [1.85, 1.09, 6.19], [9.57, 1.46, 2.63], [2.26, 0.27, 10.29], [1.76, 3.94, 4.15], [10.27, 5.99, 7.54]]}}, "density": {"method": "The volume that VASP's r²SCAN+rVV10 gave after the learned potential's quench.", "known_error": "It was 4% from the measured density (root mean square) in 45 oxide glasses and dense films.", "g_per_cm3": 8.11}, "thermal_conductivity": {"method": "Calculated by the harmonic theory of Allen and Feldman, in r²SCAN+rVV10 without spin, by our plane-wave PAW DFT code. That relaxed the cell's atoms again at its volume, to 0.003 eV/Å, and found its force constants by perturbation theory, at 500 eV and Γ. They were interpolated to 4×4×4 wavevectors, with the long-ranged forces of the Born charges. A mode's diffusivity sums its couplings to the others by the heat flux, and we gave that sum's delta function a Gaussian's standard deviation of 0.99 meV, which is four spacings of the lower half of the modes. The modes have Bose–Einstein statistics, and the structure is frozen at every temperature. Anharmonicity, the long free paths of sound waves, any electrons' heat and a film's interfaces are left out.", "known_error": "It usually reads low, and it failed its check on films. For about 55 bulk oxide glasses at room temperature, it gave a median 0.8 of the measured value, and 0.65 to 1.1 for eight in ten. About a quarter of those were measured as diffusivities, which we multiplied by our own heat capacities. For 19 oxide and nitride films the median was 0.8 too, but that range was 0.5 to 1.6, and it predicted the changes between one laboratory's films no better than assuming none. In–Zn and In–Ga–Zn oxides read 0.45 to 0.75, and no oxide of Hf or Zr could be checked. Other temperatures are nearly unchecked, and the cold values can be much lower still, as Si₃N₄'s was at 100 K.", "cautions": ["Some of these results are doubtful; see the notes after them."], "at_300_k_w_per_m_k": 0.775, "along_x_y_and_z_at_300_k_w_per_m_k": [0.759, 0.794, 0.774], "by_temperature_w_per_m_k": {"100 K": 0.415, "150 K": 0.557, "200 K": 0.657, "250 K": 0.727, "300 K": 0.775, "400 K": 0.834, "500 K": 0.866, "600 K": 0.884}, "notes_on_the_results": {"cautions": ["In this cell, the Bragg reflections are near or over our limit for a glass, so there may be some crystalline order."]}}, "dielectric_response": {"method": "Perturbation theory in r²SCAN+rVV10 by our DFT code, on a shifted 2×2×2 mesh, with the ions' part from the harmonic modes at Γ. One soft mode can dominate that part in a cell.", "known_error": "These weren't themselves checked against measurements. In 356 oxide cells both constants were a median 2% above those of a method in VASP, whose static constant erred by about 25% against measured oxides. That one was 1.6 to 1.8 times too high for five of nine films with much La or Zr, and only 0.4 to 0.6 of the four highest measured constants, those of Nb₂O₅, SrTa₂O₆, LaLuO₃ and a bismuth borate.", "electronic_dielectric_constant": 4.3, "static_dielectric_constant": 22.6, "mean_born_charges_e": {"Hf": 4.85, "La": 4.22, "O": -2.56}}, "notes_on_the_results": {"remarks": ["1 of the 6 melts showed Bragg peaks at first, and ended amorphous only when cooled again, faster."]}, "run_times": ["r²SCAN+rVV10 relaxation, perturbation theory with a field and Allen–Feldman sums in our DFT code (98 atoms): 814 s on 16 vCPUs (AMD EPYC)."]}